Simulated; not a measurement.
{"material": "amorphous Nb₀.₈Ba₀.₂O₁.₆N₀.₄ on 4H-SiC", "family": "amorphous insulators on GaN and silicon carbide", "design": {"channel": "4H-SiC", "host": "Nb", "guest": "Ba", "share": 0.2, "nitrogen": 0.2}, "what": "one periodic stack of amorphous Nb₀.₈Ba₀.₂O₁.₆N₀.₄ and 4H-SiC(0001), with two interfaces", "formula": "Ba6Nb24C120H24N14O57Si120", "method": "Quenched from the melt with the learned potential PET-MAD, and partly relaxed in r²SCAN with the channel's inner planes held. The barriers use this stack's line-up, HSE06 edges for the channel, and dielectric-dependent PBE0 edges for the vibrating glass. The channel is two mirrored halves, whose backs are capped with hydrogen and face each other across a gap.", "check_against_measurements": {"summary": "Barriers for holes were compared with 18 photoemission values from three groups, mostly of simple oxides on GaN. A change of insulator within one group's values was 0.63 eV off, against 1.03 eV for predicting no change, but among the metal oxides alone it was hardly better than predicting no change. Barriers for electrons failed the same check (1.6 eV off, no better than no change), and oxynitrides, the interface's own dipole and the other properties are unchecked.", "properties": {"barrier for holes": {"bar": "missed, with an error in a change of 0.63 eV, where 0.5 was allowed and predicting no change gives 1.03", "least_change_taken_as_resolved": "0.65 eV"}}, "failed": {"barrier for electrons": "an error in a change of 1.63 eV, against a bar of 0.50 and 1.60 for predicting no change"}}, "known_limit": "Against 12 measured cases on GaN and SiC, ten of this method's conduction edges were within about 0.8 eV, as often high as low. MgO's was about 3 eV too low, and that of an oxide of Al and Ti 1.5 eV too high. So a change in the barrier for electrons between insulators was no better than predicting none.", "caveats": ["By our own rule, a cell is partly crystallised if its cations' strongest Bragg peak is over half a perfect crystal's. Glassy ones have 0.15 to 0.4 of it, and some lie between.", "The hybrid's gaps of these glasses can miss those of real films by about 2 eV either way. Silica's is 9.9 eV against a measured 8.9 (Afanas'ev and Stesmans, 2000), and MgO's barriers on GaN are 2.3 eV for holes and 0.1 for electrons, against a measured 1.2 and 2.8 (Supardan and colleagues, 2019)."], "quench_ps": 14.1, "partly_crystallised": false, "strongest_bragg_peak_of_the_cations": 0.19, "barriers_ev": {"electrons": -0.819, "holes": 1.869}, "r2scan_gap_at_one_k_point_ev": 0.989, "largest_force_left_ev_angstrom": 0.093, "structure_from_learned_potential": {"lattice_angstrom": [[9.228, 5.328, 0.0], [-9.228, 5.328, 0.0], [0.0, 0.0, 46.096]], "sites_fractional": [["Si", 0.0016, 0.5018, 0.594], ["Si", 0.1684, 0.8341, 0.5969], ["Si", 0.0054, 0.0067, 0.5959], ["Si", 0.1711, 0.3367, 0.5928], ["Si", 0.334, 0.6661, 0.5941], ["Si", 0.3345, 0.1701, 0.5961], ["Si", 0.5063, 0.5027, 0.594], ["Si", 0.668, 0.8341, 0.5945], ["Si", 0.4994, 0.0011, 0.5944], ["Si", 0.6664, 0.3321, 0.5933], ["Si", 0.8353, 0.6725, 0.5959], ["Si", 0.8334, 0.1681, 0.5954], ["C", 0.1679, 0.6672, 0.5809], ["C", 0.334, 0.0025, 0.582], ["C", 0.1696, 0.1695, 0.5806], ["C", 0.3381, 0.5026, 0.5804], ["C", 0.5001, 0.8341, 0.5816], ["C", 0.5008, 0.3334, 0.5803], ["C", 0.67, 0.6699, 0.5803], ["C", 0.8357, 0.0026, 0.582], ["C", 0.6678, 0.1662, 0.5805], ["C", 0.8348, 0.503, 0.5821], ["C", 0.0024, 0.8375, 0.5822], ["C", 0.0005, 0.334, 0.5811], ["Si", 0.1668, 0.667, 0.5401], ["Si", 0.3331, 0.0006, 0.5406], ["Si", 0.1674, 0.1667, 0.5399], ["Si", 0.3344, 0.5005, 0.5397], ["Si", 0.4997, 0.8333, 0.5401], ["Si", 0.4995, 0.3327, 0.5398], ["Si", 0.6675, 0.6673, 0.5398], ["Si", 0.834, 0.0004, 0.5405], ["Si", 0.6666, 0.1662, 0.5398], ["Si", 0.8336, 0.5011, 0.5403], ["Si", 0.0004, 0.8343, 0.5408], ["Si", 0.9996, 0.3331, 0.5399], ["C", 0.1667, 0.5, 0.5263], ["C", 0.3333, 0.8333, 0.5263], ["C", 0.1667, 1.0, 0.5263], ["C", 0.3333, 0.3333, 0.5263], ["C", 0.5, 0.6667, 0.5263], ["C", 0.5, 0.1667, 0.5263], ["C", 0.6667, 0.5, 0.5263], ["C", 0.8333, 0.8333, 0.5263], ["C", 0.6667, 1.0, 0.5263], ["C", 0.8333, 0.3333, 0.5263], ["C", 0.0, 0.6667, 0.5263], ["C", 0.0, 0.1667, 0.5263], ["Si", 0.1667, 0.5, 0.4853], ["Si", 0.3333, 0.8333, 0.4853], ["Si", 0.1667, 1.0, 0.4853], ["Si", 0.3333, 0.3333, 0.4853], ["Si", 0.5, 0.6667, 0.4853], ["Si", 0.5, 0.1667, 0.4853], ["Si", 0.6667, 0.5, 0.4853], ["Si", 0.8333, 0.8333, 0.4853], ["Si", 0.6667, 1.0, 0.4853], ["Si", 0.8333, 0.3333, 0.4853], ["Si", 0.0, 0.6667, 0.4853], ["Si", 0.0, 0.1667, 0.4853], ["C", 0.1667, 0.6667, 0.4716], ["C", 0.3333, 0.0, 0.4716], ["C", 0.1667, 0.1667, 0.4716], ["C", 0.3333, 0.5, 0.4716], ["C", 0.5, 0.8333, 0.4716], ["C", 0.5, 0.3333, 0.4716], ["C", 0.6667, 0.6667, 0.4716], ["C", 0.8333, 0.0, 0.4716], ["C", 0.6667, 0.1667, 0.4716], ["C", 0.8333, 0.5, 0.4716], ["C", 0.0, 0.8333, 0.4716], ["C", 0.0, 0.3333, 0.4716], ["Si", 0.1667, 0.6667, 0.4306], ["Si", 0.3333, 0.0, 0.4306], ["Si", 0.1667, 0.1667, 0.4306], ["Si", 0.3333, 0.5, 0.4306], ["Si", 0.5, 0.8333, 0.4306], ["Si", 0.5, 0.3333, 0.4306], ["Si", 0.6667, 0.6667, 0.4306], ["Si", 0.8333, 0.0, 0.4306], ["Si", 0.6667, 0.1667, 0.4306], ["Si", 0.8333, 0.5, 0.4306], ["Si", 0.0, 0.8333, 0.4306], ["Si", 0.0, 0.3333, 0.4306], ["C", 1.0, 0.5, 0.4171], ["C", 0.1667, 0.8333, 0.4171], ["C", 0.0, 0.0, 0.4171], ["C", 0.1667, 0.3333, 0.4171], ["C", 0.3333, 0.6667, 0.4171], ["C", 0.3333, 0.1667, 0.4171], ["C", 0.5, 0.5, 0.4171], ["C", 0.6667, 0.8333, 0.4171], ["C", 0.5, 1.0, 0.4171], ["C", 0.6667, 0.3333, 0.4171], ["C", 0.8333, 0.6667, 0.4171], ["C", 0.8333, 0.1667, 0.4171], ["Si", 1.0, 0.5, 0.376], ["Si", 0.1667, 0.8333, 0.376], ["Si", 0.0, 0.0, 0.376], ["Si", 0.1667, 0.3333, 0.376], ["Si", 0.3333, 0.6667, 0.376], ["Si", 0.3333, 0.1667, 0.376], ["Si", 0.5, 0.5, 0.376], ["Si", 0.6667, 0.8333, 0.376], ["Si", 0.5, 1.0, 0.376], ["Si", 0.6667, 0.3333, 0.376], ["Si", 0.8333, 0.6667, 0.376], ["Si", 0.8333, 0.1667, 0.376], ["C", 0.1667, 0.6667, 0.3623], ["C", 0.3333, 0.0, 0.3623], ["C", 0.1667, 0.1667, 0.3623], ["C", 0.3333, 0.5, 0.3623], ["C", 0.5, 0.8333, 0.3623], ["C", 0.5, 0.3333, 0.3623], ["C", 0.6667, 0.6667, 0.3623], ["C", 0.8333, 0.0, 0.3623], ["C", 0.6667, 0.1667, 0.3623], ["C", 0.8333, 0.5, 0.3623], ["C", 0.0, 0.8333, 0.3623], ["C", 0.0, 0.3333, 0.3623], ["H", 0.1667, 0.6667, 0.3391], ["H", 0.3333, 0.0, 0.3391], ["H", 0.1667, 0.1667, 0.3391], ["H", 0.3333, 0.5, 0.3391], ["H", 0.5, 0.8333, 0.3391], ["H", 0.5, 0.3333, 0.3391], ["H", 0.6667, 0.6667, 0.3391], ["H", 0.8333, 0.0, 0.3391], ["H", 0.6667, 0.1667, 0.3391], ["H", 0.8333, 0.5, 0.3391], ["H", 0.0, 0.8333, 0.3391], ["H", 0.0, 0.3333, 0.3391], ["Si", 0.0008, 0.4987, 1.0], ["Si", 0.1624, 0.8303, 0.9959], ["Si", 0.0023, 0.9995, 0.0014], ["Si", 0.1717, 0.3309, 0.0007], ["Si", 0.3309, 0.6599, 0.9979], ["Si", 0.3357, 0.1616, 0.0003], ["Si", 0.4995, 0.4999, 0.001], ["Si", 0.6692, 0.8342, 0.0003], ["Si", 0.503, 0.9983, 0.9984], ["Si", 0.6691, 0.3332, 0.001], ["Si", 0.8331, 0.6683, 0.0006], ["Si", 0.837, 0.1682, 0.9992], ["C", 0.1678, 0.6656, 0.0121], ["C", 0.3348, 0.9957, 0.0124], ["C", 0.1698, 0.1635, 0.0139], ["C", 0.3351, 0.4996, 0.0143], ["C", 0.499, 0.8298, 0.0122], ["C", 0.501, 0.3329, 0.0138], ["C", 0.6656, 0.6659, 0.0139], ["C", 0.8352, 0.0013, 0.014], ["C", 0.6684, 0.1661, 0.0133], ["C", 0.8344, 0.5011, 0.0134], ["C", 0.9992, 0.8322, 0.0141], ["C", 0.0031, 0.3326, 0.0135], ["Si", 0.1673, 0.667, 0.0535], ["Si", 0.3333, 0.9986, 0.0537], ["Si", 0.1672, 0.1658, 0.0548], ["Si", 0.3337, 0.5005, 0.0548], ["Si", 0.4991, 0.8325, 0.0538], ["Si", 0.4999, 0.3331, 0.0547], ["Si", 0.6664, 0.6668, 0.0548], ["Si", 0.8336, 0.0004, 0.0547], ["Si", 0.6667, 0.1663, 0.0543], ["Si", 0.8338, 0.5005, 0.0546], ["Si", 0.0003, 0.833, 0.0545], ["Si", 0.0005, 0.3333, 0.0544], ["C", 0.1667, 0.5, 0.0682], ["C", 0.3333, 0.8333, 0.0682], ["C", 0.1667, 1.0, 0.0682], ["C", 0.3333, 0.3333, 0.0682], ["C", 0.5, 0.6667, 0.0682], ["C", 0.5, 0.1667, 0.0682], ["C", 0.6667, 0.5, 0.0682], ["C", 0.8333, 0.8333, 0.0682], ["C", 0.6667, 1.0, 0.0682], ["C", 0.8333, 0.3333, 0.0682], ["C", 0.0, 0.6667, 0.0682], ["C", 0.0, 0.1667, 0.0682], ["Si", 0.1667, 0.5, 0.1092], ["Si", 0.3333, 0.8333, 0.1092], ["Si", 0.1667, 1.0, 0.1092], ["Si", 0.3333, 0.3333, 0.1092], ["Si", 0.5, 0.6667, 0.1092], ["Si", 0.5, 0.1667, 0.1092], ["Si", 0.6667, 0.5, 0.1092], ["Si", 0.8333, 0.8333, 0.1092], ["Si", 0.6667, 1.0, 0.1092], ["Si", 0.8333, 0.3333, 0.1092], ["Si", 0.0, 0.6667, 0.1092], ["Si", 0.0, 0.1667, 0.1092], ["C", 0.1667, 0.6667, 0.1229], ["C", 0.3333, 0.0, 0.1229], ["C", 0.1667, 0.1667, 0.1229], ["C", 0.3333, 0.5, 0.1229], ["C", 0.5, 0.8333, 0.1229], ["C", 0.5, 0.3333, 0.1229], ["C", 0.6667, 0.6667, 0.1229], ["C", 0.8333, 0.0, 0.1229], ["C", 0.6667, 0.1667, 0.1229], ["C", 0.8333, 0.5, 0.1229], ["C", 0.0, 0.8333, 0.1229], ["C", 0.0, 0.3333, 0.1229], ["Si", 0.1667, 0.6667, 0.1639], ["Si", 0.3333, 0.0, 0.1639], ["Si", 0.1667, 0.1667, 0.1639], ["Si", 0.3333, 0.5, 0.1639], ["Si", 0.5, 0.8333, 0.1639], ["Si", 0.5, 0.3333, 0.1639], ["Si", 0.6667, 0.6667, 0.1639], ["Si", 0.8333, 0.0, 0.1639], ["Si", 0.6667, 0.1667, 0.1639], ["Si", 0.8333, 0.5, 0.1639], ["Si", 0.0, 0.8333, 0.1639], ["Si", 0.0, 0.3333, 0.1639], ["C", 1.0, 0.5, 0.1774], ["C", 0.1667, 0.8333, 0.1774], ["C", 0.0, 0.0, 0.1774], ["C", 0.1667, 0.3333, 0.1774], ["C", 0.3333, 0.6667, 0.1774], ["C", 0.3333, 0.1667, 0.1774], ["C", 0.5, 0.5, 0.1774], ["C", 0.6667, 0.8333, 0.1774], ["C", 0.5, 1.0, 0.1774], ["C", 0.6667, 0.3333, 0.1774], ["C", 0.8333, 0.6667, 0.1774], ["C", 0.8333, 0.1667, 0.1774], ["Si", 1.0, 0.5, 0.2185], ["Si", 0.1667, 0.8333, 0.2185], ["Si", 0.0, 0.0, 0.2185], ["Si", 0.1667, 0.3333, 0.2185], ["Si", 0.3333, 0.6667, 0.2185], ["Si", 0.3333, 0.1667, 0.2185], ["Si", 0.5, 0.5, 0.2185], ["Si", 0.6667, 0.8333, 0.2185], ["Si", 0.5, 1.0, 0.2185], ["Si", 0.6667, 0.3333, 0.2185], ["Si", 0.8333, 0.6667, 0.2185], ["Si", 0.8333, 0.1667, 0.2185], ["C", 0.1667, 0.6667, 0.2322], ["C", 0.3333, 0.0, 0.2322], ["C", 0.1667, 0.1667, 0.2322], ["C", 0.3333, 0.5, 0.2322], ["C", 0.5, 0.8333, 0.2322], ["C", 0.5, 0.3333, 0.2322], ["C", 0.6667, 0.6667, 0.2322], ["C", 0.8333, 0.0, 0.2322], ["C", 0.6667, 0.1667, 0.2322], ["C", 0.8333, 0.5, 0.2322], ["C", 0.0, 0.8333, 0.2322], ["C", 0.0, 0.3333, 0.2322], ["H", 0.1667, 0.6667, 0.2554], ["H", 0.3333, 0.0, 0.2554], ["H", 0.1667, 0.1667, 0.2554], ["H", 0.3333, 0.5, 0.2554], ["H", 0.5, 0.8333, 0.2554], ["H", 0.5, 0.3333, 0.2554], ["H", 0.6667, 0.6667, 0.2554], ["H", 0.8333, 0.0, 0.2554], ["H", 0.6667, 0.1667, 0.2554], ["H", 0.8333, 0.5, 0.2554], ["H", 0.0, 0.8333, 0.2554], ["H", 0.0, 0.3333, 0.2554], ["Nb", 0.0128, 0.6596, 0.7548], ["O", 0.8203, 0.8147, 0.6831], ["Nb", 0.071, 0.3932, 0.7169], ["N", 0.0932, 0.383, 0.9184], ["O", 0.5666, 0.4861, 0.7873], ["O", 0.5526, 0.4329, 0.8518], ["Nb", 0.3411, 0.7758, 0.8065], ["O", 0.0407, 0.2413, 0.814], ["N", 0.334, 0.1879, 0.6339], ["O", 0.7318, 0.7043, 0.8146], ["Nb", 0.1739, 0.18, 0.6579], ["Nb", 0.7146, 0.7417, 0.7721], ["N", 0.8818, 0.6305, 0.8468], ["N", 0.8299, 0.1696, 0.9619], ["Ba", 0.2758, 0.4294, 0.7803], ["Ba", 0.0475, 0.7912, 0.6775], ["O", 0.8304, 0.6838, 0.6314], ["O", 0.7495, 0.1889, 0.9113], ["N", 0.1014, 0.9774, 0.8115], ["Nb", 0.1633, 0.5051, 0.6522], ["N", 0.9207, 0.4959, 0.9016], ["Nb", 0.3791, 0.9204, 0.877], ["O", 0.6631, 0.3392, 0.9649], ["Nb", 0.2382, 0.9789, 0.7769], ["O", 0.3246, 0.6298, 0.9624], ["O", 0.3004, 0.4808, 0.7239], ["Ba", 0.8113, 0.1823, 0.7799], ["O", 0.9956, 0.9965, 0.965], ["O", 0.7233, 0.9115, 0.7756], ["N", 0.652, 0.5079, 0.6837], ["Nb", 0.9756, 0.7606, 0.8126], ["N", 0.6043, 0.2359, 0.6821], ["O", 0.7746, 0.929, 0.9166], ["O", 0.011, 0.4965, 0.6307], ["N", 0.1855, 0.7649, 0.8791], ["O", 0.1394, 0.0615, 0.6872], ["N", 0.1434, 0.7531, 0.7996], ["O", 0.3333, 0.3128, 0.9181], ["O", 0.2314, 0.2547, 0.8589], ["O", 0.6871, 0.8459, 0.9646], ["Nb", 0.6884, 0.7021, 0.6578], ["O", 0.9064, 0.0, 0.8543], ["O", 0.1696, 0.8245, 0.6311], ["O", 0.6684, 0.828, 0.63], ["O", 0.3205, 0.6445, 0.6302], ["O", 0.6557, 0.3141, 0.6288], ["Nb", 0.4084, 0.2868, 0.8803], ["O", 0.3596, 0.1707, 0.9646], ["O", 0.8659, 0.5636, 0.7903], ["N", 0.1708, 0.8488, 0.7435], ["O", 0.1051, 0.3272, 0.6788], ["O", 0.8218, 0.1706, 0.6314], ["O", 0.5461, 0.396, 0.7328], ["Nb", 0.7068, 0.3812, 0.7093], ["Nb", 0.2845, 0.4765, 0.934], ["O", 0.41, 0.7342, 0.7744], ["O", 0.1937, 0.3318, 0.9664], ["O", 0.4573, 0.8879, 0.8416], ["Ba", 0.6362, 0.7845, 0.87], ["O", 0.5817, 0.3605, 0.9077], ["O", 0.3824, 0.5718, 0.9005], ["Nb", 0.9791, 0.6728, 0.886], ["O", 0.3627, 0.3403, 0.6812], ["Nb", 0.6933, 0.4963, 0.8223], ["Nb", 0.6822, 0.0306, 0.9365], ["O", 0.6387, 0.3075, 0.8071], ["O", 0.027, 0.0379, 0.6313], ["O", 0.0292, 0.2571, 0.7438], ["O", 0.8841, 0.3617, 0.7061], ["O", 0.5059, 0.9137, 0.9034], ["Nb", 0.532, 0.2994, 0.7703], ["O", 0.5266, 0.0014, 0.963], ["N", 0.3831, 0.1064, 0.8771], ["O", 0.141, 0.8287, 0.9623], ["O", 0.9143, 0.7974, 0.7693], ["O", 0.8167, 0.6809, 0.9649], ["O", 0.5963, 0.6627, 0.7392], ["Nb", 0.5216, 0.3527, 0.653], ["O", 0.6571, 0.2549, 0.7466], ["N", 0.5303, 0.5046, 0.6307], ["O", 0.9818, 0.4818, 0.9649], ["Ba", 0.1338, 0.4606, 0.8647], ["O", 0.638, 0.9936, 0.6847], ["O", 0.1728, 0.5968, 0.687], ["Nb", 0.477, 0.5044, 0.7075], ["Nb", 0.6564, 0.1162, 0.657], ["O", 0.091, 0.5365, 0.7488], ["O", 0.9106, 0.7829, 0.9079], ["Nb", 0.5029, 0.3347, 0.9444], ["O", 0.8765, 0.5877, 0.7254], ["O", 0.4986, 0.4933, 0.9638], ["O", 0.4097, 0.9887, 0.788], ["O", 0.5102, 0.6578, 0.6824], ["O", 0.1747, 0.3473, 0.6286], ["O", 0.2959, 0.6027, 0.824], ["Ba", 0.4288, 0.8033, 0.7187], ["Nb", 0.918, 0.3586, 0.9316], ["N", 0.3316, 0.1885, 0.7704], ["Nb", 0.8609, 0.8472, 0.942], ["Nb", 0.0705, 0.1114, 0.8353], ["O", 0.5084, 0.0035, 0.6305]]}, "structure_after_r2scan": {"lattice_angstrom": [[9.228, 5.328, 0.0], [-9.228, 5.328, 0.0], [0.0, 0.0, 46.096]], "sites_fractional": [["Si", 0.0006, 0.5016, 0.5937], ["Si", 0.1669, 0.8338, 0.5968], ["Si", 0.0032, 0.006, 0.5955], ["Si", 0.1689, 0.3361, 0.5926], ["Si", 0.3323, 0.6657, 0.5936], ["Si", 0.3327, 0.1697, 0.5958], ["Si", 0.5048, 0.5024, 0.5937], ["Si", 0.6659, 0.8334, 0.5943], ["Si", 0.4978, 0.0006, 0.5941], ["Si", 0.6648, 0.3313, 0.5932], ["Si", 0.8334, 0.6722, 0.5959], ["Si", 0.8311, 0.1675, 0.5953], ["C", 0.1666, 0.6673, 0.5808], ["C", 0.3324, 0.002, 0.5819], ["C", 0.1678, 0.1691, 0.5806], ["C", 0.3363, 0.5019, 0.5804], ["C", 0.4987, 0.8338, 0.5814], ["C", 0.4997, 0.3332, 0.5803], ["C", 0.6687, 0.6697, 0.5802], ["C", 0.8339, 0.0021, 0.5821], ["C", 0.6662, 0.1659, 0.5804], ["C", 0.8333, 0.5026, 0.5823], ["C", 0.001, 0.8369, 0.5822], ["C", 0.9987, 0.3335, 0.5811], ["Si", 0.1666, 0.6669, 0.54], ["Si", 0.3329, 0.0006, 0.5405], ["Si", 0.1671, 0.1667, 0.5398], ["Si", 0.3342, 0.5003, 0.5396], ["Si", 0.4994, 0.8331, 0.54], ["Si", 0.4993, 0.3326, 0.5397], ["Si", 0.6674, 0.6673, 0.5398], ["Si", 0.8336, 0.0003, 0.5404], ["Si", 0.6664, 0.1662, 0.5397], ["Si", 0.8334, 0.501, 0.5403], ["Si", 0.0001, 0.8341, 0.5408], ["Si", 0.9992, 0.3329, 0.5399], ["C", 0.1667, 0.5, 0.5263], ["C", 0.3333, 0.8333, 0.5263], ["C", 0.1667, 1.0, 0.5263], ["C", 0.3333, 0.3333, 0.5263], ["C", 0.5, 0.6667, 0.5263], ["C", 0.5, 0.1667, 0.5263], ["C", 0.6667, 0.5, 0.5263], ["C", 0.8333, 0.8333, 0.5263], ["C", 0.6667, 1.0, 0.5263], ["C", 0.8333, 0.3333, 0.5263], ["C", 0.0, 0.6667, 0.5263], ["C", 0.0, 0.1667, 0.5263], ["Si", 0.1667, 0.5, 0.4853], ["Si", 0.3333, 0.8333, 0.4853], ["Si", 0.1667, 1.0, 0.4853], ["Si", 0.3333, 0.3333, 0.4853], ["Si", 0.5, 0.6667, 0.4853], ["Si", 0.5, 0.1667, 0.4853], ["Si", 0.6667, 0.5, 0.4853], ["Si", 0.8333, 0.8333, 0.4853], ["Si", 0.6667, 1.0, 0.4853], ["Si", 0.8333, 0.3333, 0.4853], ["Si", 0.0, 0.6667, 0.4853], ["Si", 0.0, 0.1667, 0.4853], ["C", 0.1667, 0.6667, 0.4716], ["C", 0.3333, 0.0, 0.4716], ["C", 0.1667, 0.1667, 0.4716], ["C", 0.3333, 0.5, 0.4716], ["C", 0.5, 0.8333, 0.4716], ["C", 0.5, 0.3333, 0.4716], ["C", 0.6667, 0.6667, 0.4716], ["C", 0.8333, 0.0, 0.4716], ["C", 0.6667, 0.1667, 0.4716], ["C", 0.8333, 0.5, 0.4716], ["C", 0.0, 0.8333, 0.4716], ["C", 0.0, 0.3333, 0.4716], ["Si", 0.1667, 0.6667, 0.4306], ["Si", 0.3333, 0.0, 0.4306], ["Si", 0.1667, 0.1667, 0.4306], ["Si", 0.3333, 0.5, 0.4306], ["Si", 0.5, 0.8333, 0.4306], ["Si", 0.5, 0.3333, 0.4306], ["Si", 0.6667, 0.6667, 0.4306], ["Si", 0.8333, 0.0, 0.4306], ["Si", 0.6667, 0.1667, 0.4306], ["Si", 0.8333, 0.5, 0.4306], ["Si", 0.0, 0.8333, 0.4306], ["Si", 0.0, 0.3333, 0.4306], ["C", 1.0, 0.5, 0.4171], ["C", 0.1667, 0.8333, 0.4171], ["C", 0.0, 0.0, 0.4171], ["C", 0.1667, 0.3333, 0.4171], ["C", 0.3333, 0.6667, 0.4171], ["C", 0.3333, 0.1667, 0.4171], ["C", 0.5, 0.5, 0.4171], ["C", 0.6667, 0.8333, 0.4171], ["C", 0.5, 1.0, 0.4171], ["C", 0.6667, 0.3333, 0.4171], ["C", 0.8333, 0.6667, 0.4171], ["C", 0.8333, 0.1667, 0.4171], ["Si", 1.0, 0.5, 0.376], ["Si", 0.1667, 0.8333, 0.376], ["Si", 0.0, 0.0, 0.376], ["Si", 0.1667, 0.3333, 0.376], ["Si", 0.3333, 0.6667, 0.376], ["Si", 0.3333, 0.1667, 0.376], ["Si", 0.5, 0.5, 0.376], ["Si", 0.6667, 0.8333, 0.376], ["Si", 0.5, 1.0, 0.376], ["Si", 0.6667, 0.3333, 0.376], ["Si", 0.8333, 0.6667, 0.376], ["Si", 0.8333, 0.1667, 0.376], ["C", 0.1667, 0.6667, 0.3623], ["C", 0.3333, 0.0, 0.3623], ["C", 0.1667, 0.1667, 0.3623], ["C", 0.3333, 0.5, 0.3623], ["C", 0.5, 0.8333, 0.3623], ["C", 0.5, 0.3333, 0.3623], ["C", 0.6667, 0.6667, 0.3623], ["C", 0.8333, 0.0, 0.3623], ["C", 0.6667, 0.1667, 0.3623], ["C", 0.8333, 0.5, 0.3623], ["C", 0.0, 0.8333, 0.3623], ["C", 0.0, 0.3333, 0.3623], ["H", 0.1667, 0.6667, 0.3391], ["H", 0.3333, 0.0, 0.3391], ["H", 0.1667, 0.1667, 0.3391], ["H", 0.3333, 0.5, 0.3391], ["H", 0.5, 0.8333, 0.3391], ["H", 0.5, 0.3333, 0.3391], ["H", 0.6667, 0.6667, 0.3391], ["H", 0.8333, 0.0, 0.3391], ["H", 0.6667, 0.1667, 0.3391], ["H", 0.8333, 0.5, 0.3391], ["H", 0.0, 0.8333, 0.3391], ["H", 0.0, 0.3333, 0.3391], ["Si", 0.9986, 0.4989, 0.0004], ["Si", 0.1624, 0.8298, 0.9963], ["Si", 0.0001, 0.998, 0.0013], ["Si", 0.1695, 0.3299, 0.0009], ["Si", 0.3278, 0.6583, 0.9982], ["Si", 0.3337, 0.1608, 0.0004], ["Si", 0.4982, 0.4995, 0.0013], ["Si", 0.666, 0.8327, 0.0009], ["Si", 0.5, 0.9975, 0.999], ["Si", 0.6672, 0.3332, 0.001], ["Si", 0.8323, 0.6687, 0.0008], ["Si", 0.8344, 0.1673, 0.9995], ["C", 0.1661, 0.6648, 0.0124], ["C", 0.3332, 0.9956, 0.0126], ["C", 0.1676, 0.1625, 0.0137], ["C", 0.3333, 0.4985, 0.0142], ["C", 0.4964, 0.8288, 0.0122], ["C", 0.4993, 0.3324, 0.0137], ["C", 0.6643, 0.6654, 0.014], ["C", 0.8334, 0.0004, 0.0138], ["C", 0.6665, 0.1659, 0.0133], ["C", 0.8325, 0.5009, 0.0135], ["C", 0.9987, 0.8321, 0.0139], ["C", 0.0013, 0.3322, 0.0133], ["Si", 0.1669, 0.6667, 0.0537], ["Si", 0.333, 0.9986, 0.0539], ["Si", 0.1668, 0.1653, 0.0547], ["Si", 0.3333, 0.5002, 0.0548], ["Si", 0.4984, 0.832, 0.054], ["Si", 0.4997, 0.333, 0.0548], ["Si", 0.6661, 0.6665, 0.0549], ["Si", 0.8333, 0.0003, 0.0547], ["Si", 0.6664, 0.1664, 0.0544], ["Si", 0.8334, 0.5006, 0.0547], ["Si", 0.0001, 0.833, 0.0545], ["Si", 0.0003, 0.3331, 0.0544], ["C", 0.1667, 0.5, 0.0682], ["C", 0.3333, 0.8333, 0.0682], ["C", 0.1667, 1.0, 0.0682], ["C", 0.3333, 0.3333, 0.0682], ["C", 0.5, 0.6667, 0.0682], ["C", 0.5, 0.1667, 0.0682], ["C", 0.6667, 0.5, 0.0682], ["C", 0.8333, 0.8333, 0.0682], ["C", 0.6667, 1.0, 0.0682], ["C", 0.8333, 0.3333, 0.0682], ["C", 0.0, 0.6667, 0.0682], ["C", 0.0, 0.1667, 0.0682], ["Si", 0.1667, 0.5, 0.1092], ["Si", 0.3333, 0.8333, 0.1092], ["Si", 0.1667, 1.0, 0.1092], ["Si", 0.3333, 0.3333, 0.1092], ["Si", 0.5, 0.6667, 0.1092], ["Si", 0.5, 0.1667, 0.1092], ["Si", 0.6667, 0.5, 0.1092], ["Si", 0.8333, 0.8333, 0.1092], ["Si", 0.6667, 1.0, 0.1092], ["Si", 0.8333, 0.3333, 0.1092], ["Si", 0.0, 0.6667, 0.1092], ["Si", 0.0, 0.1667, 0.1092], ["C", 0.1667, 0.6667, 0.1229], ["C", 0.3333, 0.0, 0.1229], ["C", 0.1667, 0.1667, 0.1229], ["C", 0.3333, 0.5, 0.1229], ["C", 0.5, 0.8333, 0.1229], ["C", 0.5, 0.3333, 0.1229], ["C", 0.6667, 0.6667, 0.1229], ["C", 0.8333, 0.0, 0.1229], ["C", 0.6667, 0.1667, 0.1229], ["C", 0.8333, 0.5, 0.1229], ["C", 0.0, 0.8333, 0.1229], ["C", 0.0, 0.3333, 0.1229], ["Si", 0.1667, 0.6667, 0.1639], ["Si", 0.3333, 0.0, 0.1639], ["Si", 0.1667, 0.1667, 0.1639], ["Si", 0.3333, 0.5, 0.1639], ["Si", 0.5, 0.8333, 0.1639], ["Si", 0.5, 0.3333, 0.1639], ["Si", 0.6667, 0.6667, 0.1639], ["Si", 0.8333, 0.0, 0.1639], ["Si", 0.6667, 0.1667, 0.1639], ["Si", 0.8333, 0.5, 0.1639], ["Si", 0.0, 0.8333, 0.1639], ["Si", 0.0, 0.3333, 0.1639], ["C", 1.0, 0.5, 0.1774], ["C", 0.1667, 0.8333, 0.1774], ["C", 0.0, 0.0, 0.1774], ["C", 0.1667, 0.3333, 0.1774], ["C", 0.3333, 0.6667, 0.1774], ["C", 0.3333, 0.1667, 0.1774], ["C", 0.5, 0.5, 0.1774], ["C", 0.6667, 0.8333, 0.1774], ["C", 0.5, 1.0, 0.1774], ["C", 0.6667, 0.3333, 0.1774], ["C", 0.8333, 0.6667, 0.1774], ["C", 0.8333, 0.1667, 0.1774], ["Si", 1.0, 0.5, 0.2185], ["Si", 0.1667, 0.8333, 0.2185], ["Si", 0.0, 0.0, 0.2185], ["Si", 0.1667, 0.3333, 0.2185], ["Si", 0.3333, 0.6667, 0.2185], ["Si", 0.3333, 0.1667, 0.2185], ["Si", 0.5, 0.5, 0.2185], ["Si", 0.6667, 0.8333, 0.2185], ["Si", 0.5, 1.0, 0.2185], ["Si", 0.6667, 0.3333, 0.2185], ["Si", 0.8333, 0.6667, 0.2185], ["Si", 0.8333, 0.1667, 0.2185], ["C", 0.1667, 0.6667, 0.2322], ["C", 0.3333, 0.0, 0.2322], ["C", 0.1667, 0.1667, 0.2322], ["C", 0.3333, 0.5, 0.2322], ["C", 0.5, 0.8333, 0.2322], ["C", 0.5, 0.3333, 0.2322], ["C", 0.6667, 0.6667, 0.2322], ["C", 0.8333, 0.0, 0.2322], ["C", 0.6667, 0.1667, 0.2322], ["C", 0.8333, 0.5, 0.2322], ["C", 0.0, 0.8333, 0.2322], ["C", 0.0, 0.3333, 0.2322], ["H", 0.1667, 0.6667, 0.2554], ["H", 0.3333, 0.0, 0.2554], ["H", 0.1667, 0.1667, 0.2554], ["H", 0.3333, 0.5, 0.2554], ["H", 0.5, 0.8333, 0.2554], ["H", 0.5, 0.3333, 0.2554], ["H", 0.6667, 0.6667, 0.2554], ["H", 0.8333, 0.0, 0.2554], ["H", 0.6667, 0.1667, 0.2554], ["H", 0.8333, 0.5, 0.2554], ["H", 0.0, 0.8333, 0.2554], ["H", 0.0, 0.3333, 0.2554], ["Nb", 0.0031, 0.6612, 0.7553], ["O", 0.8133, 0.8165, 0.6825], ["Nb", 0.0638, 0.3954, 0.7161], ["N", 0.0795, 0.3814, 0.9197], ["O", 0.5621, 0.4945, 0.7874], ["O", 0.5371, 0.4372, 0.8522], ["Nb", 0.3236, 0.7642, 0.8067], ["O", 0.0225, 0.232, 0.8143], ["N", 0.3307, 0.1886, 0.6337], ["O", 0.7252, 0.7061, 0.8159], ["Nb", 0.1669, 0.1759, 0.6579], ["Nb", 0.6955, 0.7352, 0.7727], ["N", 0.8693, 0.6271, 0.847], ["N", 0.8255, 0.1676, 0.9618], ["Ba", 0.2585, 0.4185, 0.7804], ["Ba", 0.0368, 0.7836, 0.6765], ["O", 0.8261, 0.6828, 0.6316], ["O", 0.7344, 0.1925, 0.9121], ["N", 0.0936, 0.9763, 0.8114], ["Nb", 0.1627, 0.5048, 0.6517], ["N", 0.9091, 0.4961, 0.9018], ["Nb", 0.3651, 0.9203, 0.8767], ["O", 0.6612, 0.3403, 0.9646], ["Nb", 0.2362, 0.9747, 0.7779], ["O", 0.3174, 0.6255, 0.9626], ["O", 0.2906, 0.4777, 0.7238], ["Ba", 0.7938, 0.1724, 0.781], ["O", 0.9896, 0.9936, 0.9646], ["O", 0.6955, 0.9005, 0.7774], ["N", 0.6442, 0.507, 0.6837], ["Nb", 0.9596, 0.7635, 0.8132], ["N", 0.5963, 0.2334, 0.6824], ["O", 0.7607, 0.93, 0.9165], ["O", 0.0106, 0.4968, 0.6305], ["N", 0.1698, 0.7659, 0.8787], ["O", 0.1359, 0.0571, 0.6865], ["N", 0.133, 0.7559, 0.7996], ["O", 0.3209, 0.3056, 0.9191], ["O", 0.214, 0.2499, 0.8598], ["O", 0.6795, 0.8419, 0.965], ["Nb", 0.6819, 0.7016, 0.6576], ["O", 0.894, 0.9861, 0.854], ["O", 0.1676, 0.8251, 0.631], ["O", 0.6623, 0.8257, 0.6298], ["O", 0.318, 0.6438, 0.6298], ["O", 0.6509, 0.3122, 0.6288], ["Nb", 0.3928, 0.2866, 0.8812], ["O", 0.3556, 0.1687, 0.9645], ["O", 0.8608, 0.5685, 0.7907], ["N", 0.1583, 0.8539, 0.7442], ["O", 0.0973, 0.3238, 0.6789], ["O", 0.8174, 0.1691, 0.6313], ["O", 0.5354, 0.3949, 0.7327], ["Nb", 0.6996, 0.3811, 0.709], ["Nb", 0.2718, 0.4701, 0.9348], ["O", 0.3918, 0.7159, 0.7752], ["O", 0.1911, 0.3274, 0.9664], ["O", 0.4376, 0.8788, 0.8417], ["Ba", 0.6172, 0.7768, 0.8718], ["O", 0.5696, 0.3607, 0.9077], ["O", 0.3695, 0.5591, 0.9002], ["Nb", 0.9638, 0.6731, 0.8866], ["O", 0.3553, 0.3384, 0.6808], ["Nb", 0.6815, 0.4983, 0.824], ["Nb", 0.6742, 0.0342, 0.9368], ["O", 0.6329, 0.3135, 0.8081], ["O", 0.0233, 0.0364, 0.631], ["O", 0.0143, 0.2618, 0.7439], ["O", 0.8801, 0.3711, 0.7041], ["O", 0.4911, 0.9137, 0.903], ["Nb", 0.5318, 0.3075, 0.7705], ["O", 0.5207, 0.0007, 0.9634], ["N", 0.3721, 0.108, 0.8761], ["O", 0.1466, 0.8273, 0.9627], ["O", 0.8956, 0.7962, 0.7704], ["O", 0.8159, 0.6839, 0.9651], ["O", 0.5861, 0.6621, 0.7387], ["Nb", 0.5155, 0.3502, 0.6527], ["O", 0.6559, 0.2607, 0.7473], ["N", 0.5274, 0.5029, 0.6305], ["O", 0.9766, 0.4831, 0.9652], ["Ba", 0.1186, 0.4586, 0.8662], ["O", 0.631, 0.9919, 0.6841], ["O", 0.1689, 0.5947, 0.6867], ["Nb", 0.4677, 0.5011, 0.707], ["Nb", 0.6515, 0.1154, 0.6566], ["O", 0.0846, 0.5436, 0.7473], ["O", 0.8867, 0.7758, 0.9078], ["Nb", 0.4979, 0.3341, 0.945], ["O", 0.8674, 0.5899, 0.7262], ["O", 0.4973, 0.4937, 0.964], ["O", 0.4055, 0.9741, 0.7865], ["O", 0.5007, 0.6544, 0.6819], ["O", 0.1721, 0.3466, 0.6285], ["O", 0.2745, 0.59, 0.8242], ["Ba", 0.4217, 0.7986, 0.7201], ["Nb", 0.9043, 0.3605, 0.9327], ["N", 0.3341, 0.1883, 0.7727], ["Nb", 0.8471, 0.8464, 0.9429], ["Nb", 0.0575, 0.1065, 0.8358], ["O", 0.5042, 0.0028, 0.6301]]}, "definitions": "The barrier for holes is the channel's valence edge less the insulator's, and that for electrons is the insulator's conduction edge less the channel's. By our own rule, the glass's valence edge passes over one filled level for every 20 anions, which in oxides usually puts it 0.2 to 0.7 eV under the highest, and with nitrogen can put it further. Its conduction edge passes over up to as many empty levels that are spread over fewer than ten atoms.", "run_times": ["r²SCAN and HSE06 on the channel's crystal (8 atoms): 8 s on 16 vCPUs (Intel Xeon).", "melt, quench and vibrations of the glass with PET-MAD, 6 runs (105 atoms): 2,653 to 2,904 s each on 4 vCPUs (AMD EPYC).", "r²SCAN relaxation of the glass in the DFT code, 6 runs (105 atoms): 193 to 1,558 s each on 16 vCPUs (AMD EPYC, Intel Xeon).", "levels of the glass in the DFT code, once with HSE06 and twice with dielectric-dependent PBE0, 6 runs (105 atoms): 345 to 548 s each on 16 vCPUs (AMD EPYC, Intel Xeon).", "melt and quench of the insulator on the channel with PET-MAD, 10 runs (269 atoms): 1,257 to 3,657 s each on 16 vCPUs (AMD EPYC).", "r²SCAN relaxation of the stack in the DFT code, 10 runs (365 atoms): 200 to 943 s each on 16 vCPUs (AMD EPYC, Intel Xeon)."]}